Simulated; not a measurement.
{"formula": "Ca3Ni3Al", "space_group": "Cmcm", "property": "plasma frequency and Fermi velocity", "method": {"name": "r²SCAN", "program": "The DFT code and BoltzTraP2 26.3.1", "known_error": "In our tests on 28 metals, its plasma frequencies missed the measured ones by 13% in the median and were mostly too high, most of all in the magnets Fe and FeSn, at 1.7 and 2.6 times the measured."}, "notes": ["BoltzTraP2 interpolated the bands from 6408 irreducible k-points. The sums over the Fermi surface are at 300 K, without spin–orbit coupling. The plasma frequency is Drude's, unscreened. All electrons are taken to have one mean free path λ, which isn't calculated. Correlations that make electrons heavier are left out."], "values": {"plasma_frequency_eV": 3.26, "rms_fermi_velocity_1e5_m_per_s": 4.06, "resistivity_times_mean_free_path_1e-16_ohm_m2": 20.1, "lowest_plasma_frequency_eV": 2.16, "highest_plasma_frequency_eV": 4.22, "resistivity_times_mean_free_path_along_best_axis_1e-16_ohm_m2": 13.5, "resistivity_times_mean_free_path_along_worst_axis_1e-16_ohm_m2": 36.5}, "structure": {"cell": {"a": 4.081, "b": 10.561, "c": 13.036}, "sites": [["Ca", "4c", 0, 0.0077, 0.25], ["Ca", "8f", 0, 0.2778, 0.6068], ["Ni", "4c", 0, 0.3285, 0.25], ["Ni", "8f", 0, 0.4343, 0.0864], ["Al", "4a", 0, 0, 0]], "relaxed_in": "r²SCAN", "starting_structure": "a calculated one from the Alexandria database"}, "ground_state": {"method": "r²SCAN", "program": "dft", "energy_above_hull_meV_per_atom": 41, "magnetic_order": "none"}, "notes_on_the_results": {"notes": ["The plasma frequency is 4.22 eV along a, 3.06 along c and 2.16 along b, with a root mean square of 3.26. On their own k-mesh, these sums have 0.49 states per eV and atom at the Fermi level.", "The resistivity times λ is 13.5 × 10⁻¹⁶ Ω m² along a, 20.9 along c and 36.5 along b, with a harmonic mean of 20.1."]}, "run_times": {"this_property": ["r²SCAN single point with band energies, 19 runs (14 atoms, 160 k-points): from 16 s (bands at 60 k-points) to 45 s (bands at 949 k-points) on 16 vCPUs (AMD EPYC), summing to 11 min.", "BoltzTraP2, band interpolation and Boltzmann transport, 5 runs (14 atoms, 9 bands): from 3 s (60 irreducible k-points) to 37 s (2,412 irreducible k-points) on 4 vCPUs (AMD EPYC), summing to 53 s.", "BoltzTraP2, band interpolation and Boltzmann transport (14 atoms, 9 bands, 6,408 irreducible k-points): 2.0 min on 32 vCPUs (Intel Xeon).", "Together these used 4.1 vCPU-hours."]}}